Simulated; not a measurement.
{"formula": "Li3N", "space_group": "P6/mmm", "property": "relaxed structure and ground state", "method": {"name": "LAK", "program": "VASP 6.6.1", "in_general": "The crystal is relaxed with density functional theory in VASP, a plane-wave PAW code, using LAK, a meta-GGA functional, with spin. DFT starts from a learned potential's guess (PET-MAD or PET-OMat) where that lies near the starting structure, and from the starting structure too where the guess goes far. A few collinear magnetic orders are tried wherever a moment survives, and the relaxation keeps the starting symmetry unless such an order lowers it. All this is at 0 K, for perfectly ordered crystals, without zero-point energy, spin–orbit coupling, a Hubbard U or long-range dispersion forces. VASP gives the energies, forces and stresses, and our own optimiser moves the atoms and the cell, with the stress corrected for the finite cutoff."}, "values": {"volume_Å3_per_atom": 10.86, "density_g_per_cm3": 1.33, "formation_energy_eV_per_atom": -0.404, "band_gap_eV": 1.71, "least_direct_gap_eV": 1.92, "magnetic_order": "none"}, "structure": {"cell": {"a": 3.607, "c": 3.854}, "sites": [["Li", "1a", 0, 0, 0], ["Li", "2d", "1/3", "2/3", 0.5], ["N", "1b", 0, 0, 0.5]], "relaxed_in": "LAK", "starting_structure": "a measured one from the Crystallography Open Database", "before_relaxation": {"space_group": "P6/mmm", "cell": {"a": 3.677, "c": 3.88}, "sites": [["Li", "1a", 0, 0, 0], ["Li", "2d", "1/3", "2/3", 0.5], ["N", "1b", 0, 0, 0.5]]}}, "measured": ["Measured at an unlisted temperature: a = 3.677 Å and c = 3.880 Å (Cabana et al., Inorganic Chemistry, 2004; COD 4311893). The relaxed volume is 4.4% smaller."], "notes_on_the_results": {"notes": ["Relaxed Li₃N: space group P6/mmm, 4 atoms in the primitive cell, 10.86 Å³ per atom, 1.33 g/cm³", "Neighbours: Li1 has 2 N at 1.93 Å (180° apart). Li2 has 3 N at 2.08 Å and 3 Li at 2.08 Å. N has 8 Li (2 at 1.93 and 6 at 2.08 Å) [NLi₈ hexagonal bipyramid].", "Formation energy: −0.404 eV per atom, from bcc Li (space group Im-3m) and N₂ molecules.", "Magnetism: no moments survive from a start with parallel spins.", "Band gap (LAK): 1.71 eV, indirect, from A to Γ. The least direct gap is 1.92 eV, at Γ."]}, "run_times": {"this_calculation": ["VASP, LAK single point, 2 runs (4 atoms): 30 s (5×5×5 k-mesh, spin-polarised, light settings) and 37 s (8×8×8 k-mesh) on 4 vCPUs (AMD EPYC).", "The learned potential PET-OMat, finite-difference Hessian to precondition DFT's relaxation (4 atoms): 6 s on 4 vCPUs (AMD EPYC).", "VASP, LAK relaxation (4 atoms, 5×5×5 k-mesh, 3 steps): 61 s on 4 vCPUs (AMD EPYC).", "VASP, LAK single point with band energies (4 atoms, 294 k-points, bands at 140 k-points): 97 s on 4 vCPUs (AMD EPYC).", "Together these used 15 vCPU-minutes."]}}